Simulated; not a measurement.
{"formula": "Rb2PbHgI6", "space_group": "P1", "property": "electric field gradients and quadrupole couplings", "method": {"name": "r²SCAN+rVV10", "program": "dft", "known_error": "These runs use's own PAW data, which differ from the ground state's."}, "notes": ["The gradients are for atoms at rest. Vzz is the tensor's principal value of largest size. A coupling is the size of eQVzz/h, for the isotope's tabulated quadrupole moment Q (Stone, IAEA, INDC(NDS)-0833, 2021). A site's number counts its element's sites in the structure's order.", "Spin–orbit coupling is left out, which can move the gradients at and beside Pb, Hg and I. In our tests it moved some heavy elements' by next to nothing, and Bi's in Bi₂Se₃ by over half.", "We haven't compared a gradient at Pb and Hg with measurement, so the known error doesn't cover it.", "The remaining notes are on the crystal's structure and ground state.", "Without spin–orbit coupling, the gap in r²SCAN+rVV10 of a halide of Tl or Pb is typically about 10% too narrow.", "With spin–orbit coupling a gap in r²SCAN+rVV10 is usually too narrow, so it needn't be nearer the real one than the gap without."], "caution": "The crystal's structure or ground state is in some doubt; see the notes after the results.", "values": {"sites": {"Rb1": {"Vzz_1e21_V_per_m2": 2.09, "asymmetry": 0.26, "isotope": "87Rb", "quadrupole_coupling_size_MHz": 6.74, "highest_NQR_line_MHz": 3.41}, "Rb2": {"Vzz_1e21_V_per_m2": 2.7, "asymmetry": 0.79, "isotope": "87Rb", "quadrupole_coupling_size_MHz": 8.73, "highest_NQR_line_MHz": 4.79}, "Pb": {"Vzz_1e21_V_per_m2": 23.2, "asymmetry": 0.57}, "Hg": {"Vzz_1e21_V_per_m2": 9.77, "asymmetry": 0.66, "Vzz_axis": "towards a neighbouring I", "isotope": "201Hg", "quadrupole_coupling_size_MHz": 91.4, "highest_NQR_line_MHz": 48.9}, "I1": {"Vzz_1e21_V_per_m2": 30.1, "asymmetry": 0.12, "isotope": "127I", "quadrupole_coupling_size_MHz": 500, "highest_NQR_line_MHz": 150}, "I2": {"Vzz_1e21_V_per_m2": 32.1, "asymmetry": 0.12, "isotope": "127I", "quadrupole_coupling_size_MHz": 534, "highest_NQR_line_MHz": 160}, "I3": {"Vzz_1e21_V_per_m2": 37.1, "asymmetry": 0.56, "isotope": "127I", "quadrupole_coupling_size_MHz": 618, "highest_NQR_line_MHz": 176}, "I4": {"Vzz_1e21_V_per_m2": 46.6, "asymmetry": 0.19, "isotope": "127I", "quadrupole_coupling_size_MHz": 774, "highest_NQR_line_MHz": 231}, "I5": {"Vzz_1e21_V_per_m2": 47.3, "asymmetry": 0.21, "isotope": "127I", "quadrupole_coupling_size_MHz": 786, "highest_NQR_line_MHz": 234}, "I6": {"Vzz_1e21_V_per_m2": 52.4, "asymmetry": 0.07, "isotope": "127I", "quadrupole_coupling_size_MHz": 872, "highest_NQR_line_MHz": 261}}}, "structure": {"cell": {"a": 7.887, "b": 8.819, "c": 8.727, "alpha": 123.29, "beta": 100.66, "gamma": 103.39}, "sites": [["Rb", "1a", 0, 0, 0], ["Rb", "1a", 0.3415, 0.8345, 0.4855], ["Pb", "1a", 0.2224, 0.4443, 0.7275], ["Hg", "1a", 0.7724, 0.6162, 0.2561], ["I", "1a", 0.4926, 0.8635, 0.9344], ["I", "1a", 0.4084, 0.2379, 0.4567], ["I", "1a", 0.3834, 0.379, 0.0476], ["I", "1a", 0.9361, 0.4402, 0.4049], ["I", "1a", 0.8518, 1.0043, 0.5715], ["I", "1a", 0.9403, 0.5812, -0.0091]], "relaxed_in": "r²SCAN+rVV10", "starting_structure": "a calculated one from the Alexandria database"}, "ground_state": {"method": "r²SCAN+rVV10", "program": "dft", "energy_above_hull_meV_per_atom": 54, "magnetic_order": "none"}, "notes_on_the_results": {"notes": ["The remaining notes are on the crystal's structure and ground state.", "The crystal's relaxation moved far from the starting structure."]}, "run_times": {"this_property": ["r²SCAN+rVV10 single point with electric field gradients (10 atoms, 120 k-points): 1.8 min on 4 vCPUs (Intel Xeon)."]}}